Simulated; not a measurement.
{"formula": "Sr3Mn2TiO9", "space_group": "P-3m1", "property": "phonon spectrum", "method": {"name": "harmonic phonons by finite displacements in r²SCAN+U", "program": "The DFT code for the forces and phonopy 4.13 for the interpolation, with our own scripts for the force constants and sums", "known_error": "In our tests of r²SCAN on magnetic insulators, mostly with a U, the highest optical frequency at Γ, without any longitudinal shift, was typically 1% from the measured one and at worst 35% (17 crystals), and the entropy, which lacks the spins' part, up to 22% too low (4)."}, "notes": ["The force constants are from frozen waves at 4 distinct wavevectors, on a superlattice that is at least 10 Å across.", "The LO–TO splitting is from Born charges and ε∞ found by perturbation theory with PBEsol+U, on the crystal as relaxed in PBEsol+U, with a U of 3.9 eV on Mn, so the longitudinal modes and the highest frequency are less sure than the rest.", "The sums over the modes are given whether or not the crystal survives to each temperature, and leave out anharmonicity, thermal expansion and the spins' part.", "An instability between the calculated wavevectors could be missed, as could a weak one to a uniform strain.", "The Debye temperature is that of a Debye spectrum with the same mean frequency, and can lie far from the usual one, which rests on the sound waves.", "The dispersion's lines are in the reciprocal axes of the conventional cell, and run from Γ up to the wave that doubles the primitive cell. A point with * is interpolated, which is least sure for the lowest branches, and can make a real mode imaginary. At ζ = 0 the longitudinal modes have their shift for that direction.", "The remaining notes are on the crystal's structure and ground state.", "In our tests on oxides, the gap in r²SCAN with a U missed measured ones by 0.5 eV on average, and was about as often too wide as too narrow.", "r²SCAN+U can choose the wrong magnetic order, or give one to a crystal that really has none."], "values": {"has_imaginary_modes": false, "highest_frequency_cm-1": 820, "optical_frequencies_at_gamma_cm-1": [133, 136, 136, 137, 139, 139, 146, 164, 164, 171, 171, 171, 180, 180, 189, 243, 247, 247, 296, 296, 298, 353, 377, 378, 378, 379, 379, 409, 409, 432, 432, 453, 473, 526, 526, 532, 545, 545, 563, 563, 784, 815], "frequencies_at_zone_boundary_cm-1": {"A": [65, 70, 70, 94, 94, 98, 98, 134, 139, 154, 154, 156, 194, 194, 198, 198, 225, 230, 265, 266, 300, 300, 322, 322, 351, 351, 351, 351, 420, 420, 423, 430, 436, 436, 468, 483, 523, 523, 554, 554, 556, 556, 760, 779, 816], "M": [105, 112, 116, 117, 122, 127, 127, 133, 141, 145, 201, 202, 215, 218, 230, 232, 256, 260, 265, 290, 295, 305, 326, 329, 337, 340, 348, 375, 379, 379, 384, 447, 448, 452, 465, 477, 502, 512, 534, 544, 559, 567, 766, 767, 793], "L": [118, 122, 122, 125, 127, 129, 130, 147, 166, 184, 187, 187, 188, 215, 217, 230, 233, 263, 274, 279, 285, 301, 320, 321, 322, 349, 350, 358, 366, 400, 404, 418, 424, 467, 480, 499, 499, 509, 511, 545, 554, 568, 734, 774, 800]}, "dispersion_cm-1": {"(ζ, 0, 0)": {"ζ = 0": [0, 0, 0, 133, 136, 137, 137, 139, 139, 146, 164, 164, 171, 171, 180, 180, 182, 189, 243, 247, 296, 296, 297, 353, 374, 377, 378, 378, 379, 408, 409, 432, 432, 448, 453, 473, 526, 532, 545, 545, 561, 563, 728, 784, 815], "ζ = 1/4*": [73, 78, 119, 121, 127, 131, 136, 138, 141, 144, 182, 183, 184, 195, 197, 202, 227, 237, 275, 279, 287, 302, 310, 320, 330, 354, 365, 367, 388, 406, 412, 430, 442, 457, 469, 483, 506, 516, 536, 545, 560, 567, 748, 774, 804], "ζ = 1/2": [105, 112, 116, 117, 122, 127, 127, 133, 141, 145, 201, 202, 215, 218, 230, 232, 256, 260, 265, 290, 295, 305, 326, 329, 337, 340, 348, 375, 379, 379, 384, 447, 448, 452, 465, 477, 502, 512, 534, 544, 559, 567, 766, 767, 793]}, "(ζ, ζ, 0)": {"ζ = 0": [0, 0, 0, 133, 136, 137, 137, 139, 139, 146, 164, 164, 171, 171, 180, 180, 182, 189, 243, 247, 296, 296, 297, 353, 374, 377, 378, 378, 379, 408, 409, 432, 432, 448, 453, 473, 526, 532, 545, 545, 561, 563, 728, 784, 815], "ζ = 1/3*": [116, 116, 117, 119, 119, 125, 141, 141, 148, 178, 178, 180, 222, 222, 224, 270, 271, 271, 276, 276, 282, 316, 318, 318, 329, 329, 331, 386, 386, 403, 413, 417, 417, 469, 486, 486, 492, 510, 510, 546, 546, 568, 767, 767, 802], "ζ = 1/2": [105, 112, 116, 117, 122, 127, 127, 133, 141, 145, 201, 202, 215, 218, 230, 232, 256, 260, 265, 290, 295, 305, 326, 329, 337, 340, 348, 375, 379, 379, 384, 447, 448, 452, 465, 477, 502, 512, 534, 544, 559, 567, 766, 767, 793]}, "(0, 0, ζ)": {"ζ = 0": [0, 0, 0, 136, 136, 136, 137, 139, 139, 146, 164, 164, 171, 171, 180, 180, 183, 189, 247, 247, 296, 296, 297, 353, 371, 378, 378, 379, 379, 409, 409, 432, 432, 438, 468, 473, 526, 526, 545, 545, 563, 563, 725, 786, 815], "ζ = 1/4*": [56, 56, 96, 102, 111, 111, 121, 121, 133, 148, 151, 151, 179, 179, 185, 201, 201, 227, 274, 274, 289, 300, 306, 306, 348, 348, 390, 390, 404, 408, 408, 435, 435, 438, 461, 482, 524, 524, 548, 548, 561, 561, 740, 785, 815], "ζ = 1/2": [65, 70, 70, 94, 94, 98, 98, 134, 139, 154, 154, 156, 194, 194, 198, 198, 225, 230, 265, 266, 300, 300, 322, 322, 351, 351, 351, 351, 420, 420, 423, 430, 436, 436, 468, 483, 523, 523, 554, 554, 556, 556, 760, 779, 816]}}, "density_of_states": {"bin_width_cm-1": 50, "percent_of_modes": [0, 2, 19, 8, 9, 10, 10, 9, 7, 7, 8, 4, 0, 0, 1, 4, 1]}, "mean_frequency_cm-1": 337, "mean_frequency_by_element_cm-1": {"Sr": 141, "Mn": 331, "Ti": 308, "O": 406}, "debye_temperature_of_the_mean_frequency_K": 646, "widest_gap_cm-1": 154, "branch_groups": [{"branches": 42, "range_cm-1": [0, 571], "kinetic_energy_percent": {"O": 58, "Sr": 21, "Mn": 14}}, {"branches": 3, "range_cm-1": [725, 820], "kinetic_energy_percent": {"O": 94}}], "zero_point_energy_meV_per_atom": 62.6, "vibrational_free_energy_meV_per_atom": {"50 K": 62, "100 K": 61, "200 K": 52, "298 K": 36, "600 K": -52, "1000 K": -224}, "vibrational_entropy_J_per_K_mol_atoms": {"50 K": 0.9, "100 K": 4.4, "200 K": 12.6, "298 K": 19.8, "600 K": 35.0, "1000 K": 47.2}, "isochoric_heat_capacity_J_per_K_mol_atoms": {"50 K": 2.5, "100 K": 8.1, "200 K": 15.9, "298 K": 19.7, "600 K": 23.3, "1000 K": 24.3}, "isochoric_specific_heat_at_298_K_J_per_g_K": 0.522, "mean_on_site_force_constant_N_per_m": {"Sr": 117, "Mn": 401, "Ti": 311, "O": 185}, "rms_displacement_along_one_axis_at_298_K_Å": {"Sr": 0.072, "Mn": 0.049, "Ti": 0.057, "O": 0.081}, "rms_displacement_along_one_axis_at_0_K_Å": {"Sr": 0.038, "Mn": 0.033, "Ti": 0.037, "O": 0.057}, "rms_displacement_by_axis_at_298_K_Å": {"Sr": {"c": 0.072, "perpendicular to c": 0.072}, "Mn": {"c": 0.05, "perpendicular to c": 0.049}, "Ti": {"c": 0.057, "perpendicular to c": 0.057}, "O": {"c": 0.081, "perpendicular to c": 0.081}}}, "structure": {"cell": {"a": 5.42, "c": 6.64}, "sites": [["Sr", "1a", 0, 0, 0], ["Sr", "2d", "1/3", "2/3", 0.3279], ["Mn", "2d", "1/3", "2/3", 0.8353], ["Ti", "1b", 0, 0, 0.5], ["O", "3e", 0.5, 0, 0], ["O", "6i", 0.1694, 0.8306, 0.6698]], "relaxed_in": "r²SCAN+U (U = 1.7 eV on Mn and 1.4 eV on Ti)", "starting_structure": "a calculated one from the Alexandria database"}, "ground_state": {"method": "r²SCAN+U", "program": "dft", "energy_above_hull_meV_per_atom": 11, "magnetic_order": "antiferromagnetic"}, "notes_on_the_results": {"notes": ["The optical frequencies at Γ are without the shift of the longitudinal modes, which takes none above the highest.", "The zone's boundary is listed only where a wave doubles the cell. The softest mode there has 100% of its kinetic energy on O, and moves the atoms mostly perpendicular to c. O moves furthest.", "The forces are those of its calculated antiferromagnetic order at 0 K."]}, "run_times": {"this_property": ["r²SCAN+U single point (15 atoms, 144 k-points, spin-polarised): 32 s on 4 vCPUs (AMD EPYC).", "r²SCAN+U single point, 56 runs (spin-polarised): from 16 s (15 atoms, 144 k-points) to 59 s (30 atoms, 72 k-points) on 16 vCPUs (AMD EPYC), summing to 35 min.", "PBEsol+U single point, 2 runs (15 atoms, spin-polarised): 12 s (72 k-points) and 20 s (288 k-points) on 4 vCPUs (AMD EPYC).", "PBEsol+U relaxation (15 atoms, 72 k-points, spin-polarised, 5 steps): 20 s on 4 vCPUs (AMD EPYC).", "PBEsol+U single point with band energies (15 atoms, 288 k-points, bands at 78 k-points, spin-polarised): 20 s on 16 vCPUs (AMD EPYC).", "PBEsol+U single point with band energies (15 atoms, 288 k-points, bands at 32 k-points, spin-polarised): 31 s on 4 vCPUs (AMD EPYC).", "PBEsol+U DFPT permittivity and Born charges with their ground state (15 atoms, 100 k-points, further k-points of its own for the field's response, spin-polarised): 53 s on 16 vCPUs (AMD EPYC).", "phonopy, phonon spectrum and thermal properties from given force constants (15 atoms): 4 s on 4 vCPUs (AMD EPYC).", "phonopy, phonon density of states from given force constants (15 atoms): 3 s on 4 vCPUs (AMD EPYC).", "phonopy, phonon dispersion from given force constants (15 atoms): 2 s on 4 vCPUs (AMD EPYC).", "Together these used 9.8 vCPU-hours."]}}